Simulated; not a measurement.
{"formula": "Sc5RhPd2", "space_group": "Pbam", "property": "orbital make-up of the electronic states", "method": {"name": "r²SCAN, with Löwdin's projections of the states", "program": "our DFT code", "known_error": "In our tests on 61 crystals, our DFT code and VASP agreed within 0.05 eV on a centre and 1 point on a share nine times in ten, but another choice of orbitals often changes a share by 10 to 60% of itself, and typically moves a centre by 0.1 eV, or by 0.3 for an early metal's d and 0.7 for a metal's p."}, "notes": ["Our DFT code projects the states on free atoms' orbitals, made orthogonal by Löwdin's method, and our own script averages over energy, so counts and shares are approximate.", "A shell's centre is the mean energy of the middle 80% of its filled states, over all its element's atoms, and its marks are the means around their 10% and 90% points. Its count includes its share of the bonds, so a formally empty shell has one too.", "Energies are from the Fermi level, and states are counted down to −12 eV, or −17 for Sc 3d. A shell may have gaps between its marks, so its centre is a mean and needn't be a level. Weight in a distant band can pull a mark far out, and the centre too.", "Densities of states are of both spins, and are converged to about 5%, except beside narrow peaks and in dips. Those at the Fermi level are averaged over about 0.1 eV, so beside a steep edge they take in its tail.", "The rest of the states lies in shells that aren't named, such as most elements' outer s, or in no orbital, as between the atoms. Most metals' empty p shells aren't projected on, so their neighbours' counts and shares take in part of that weight.", "The d shell of Sc is wide enough to take in part of the neighbours' states, so its weight in the filled states and at the Fermi level can be too high."], "values": {"filled_shells": {"Sc 3d": {"electrons_per_atom": 1.8, "centre_eV": -1.89, "lower_mark_eV": -4.0, "upper_mark_eV": -0.2}, "Rh 4d": {"electrons_per_atom": 8.4, "centre_eV": -2.97, "lower_mark_eV": -3.8, "upper_mark_eV": -2.2}, "Pd 4d": {"electrons_per_atom": 9.3, "centre_eV": -3.65, "lower_mark_eV": -4.2, "upper_mark_eV": -2.7}}, "states_at_the_fermi_level_per_eV_per_atom": 0.65, "mean_states_per_eV_per_atom_in_ranges_from_the_fermi_level": {"−1.5 to 0 eV": 0.57, "−0.3 to 0 eV": 0.78, "0 to 0.3 eV": 0.76, "0 to 1.5 eV": 1.19}, "shares_at_the_fermi_level_percent": {"Sc 3d": 65, "Pd 4d": 5, "Rh 4d": 3, "the rest": 27}, "states_at_the_fermi_level_per_eV_per_atom_of_its_element": {"Sc 3d": 0.68, "Rh 4d": 0.16, "Pd 4d": 0.13}}, "structure": {"cell": {"a": 6.153, "b": 11.009, "c": 4.578}, "sites": [["Sc", "2a", 0, 0, 0], ["Sc", "4g", 0.1523, 0.2845, 0], ["Sc", "4h", 0.1735, 0.6018, 0.5], ["Rh", "2c", 0, 0.5, 0], ["Pd", "4h", 0.1001, 0.8569, 0.5]], "relaxed_in": "r²SCAN", "starting_structure": "a calculated one from the Alexandria database"}, "ground_state": {"method": "r²SCAN", "program": "our DFT code", "energy_above_hull_meV_per_atom": 38, "magnetic_order": "none"}, "notes_on_the_results": {"notes": ["Within 1.5 eV of the Fermi level the density of states, per eV and atom and averaged over about 0.1 eV, is highest (2.02) at +1.05 eV. Within 1.5 eV of the Fermi level it is lowest (0.37) at −1.20 eV."]}, "run_times": {"this_property": ["Our DFT code, r²SCAN single point with density of states (16 atoms, 192 k-points, 924-point k-mesh for the density of states): 77 s on 16 vCPUs (Intel Xeon)."]}}